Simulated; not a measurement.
{"formula": "Mg3In4Ga", "space_group": "C2/m", "property": "electric field gradients and quadrupole couplings", "method": {"name": "r²SCAN", "program": "dft", "known_error": "In our tests on 74 crystals, 83 quadrupole couplings of various elements lay typically 10% from the measured ones, and within 25% four times in five, though small ones can be far off."}, "notes": ["The gradients are for atoms at rest. Vzz is the tensor's principal value of largest size. A coupling is the size of eQVzz/h, for the isotope's tabulated quadrupole moment Q (Stone, IAEA, INDC(NDS)-0833, 2021). A site's number counts its element's sites in the structure's order.", "Spin–orbit coupling is left out, which can move the gradients at and beside In. In our tests it moved some heavy elements' by next to nothing, and Bi's in Bi₂Se₃ by over half.", "The remaining notes are on the crystal's structure and ground state.", "The crystal's structure is within 0.1 Å of space group Immm."], "caution": "Some of these results are doubtful; see the notes after them.", "values": {"sites": {"Mg1": {"Vzz_1e21_V_per_m2": 1.88, "asymmetry": 0.27, "isotope": "25Mg", "quadrupole_coupling_size_MHz": 9.07, "highest_NQR_line_MHz": 2.68}, "Mg2": {"Vzz_1e21_V_per_m2": 0.4, "asymmetry": 0.06, "isotope": "25Mg", "quadrupole_coupling_size_MHz": 1.94, "highest_NQR_line_MHz": 0.581}, "In1": {"Vzz_1e21_V_per_m2": 5.25, "asymmetry": 0.58, "isotope": "115In", "quadrupole_coupling_size_MHz": 98.0, "highest_NQR_line_MHz": 15.9}, "In2": {"Vzz_1e21_V_per_m2": 4.0, "asymmetry": 0.54, "isotope": "115In", "quadrupole_coupling_size_MHz": 74.7, "highest_NQR_line_MHz": 12.1}, "Ga": {"Vzz_1e21_V_per_m2": -8.28, "asymmetry": 0.19, "Vzz_axis": "along b", "isotope": "69Ga", "quadrupole_coupling_size_MHz": 34.2, "highest_NQR_line_MHz": 17.2}}}, "structure": {"cell": {"a": 25.014, "b": 4.453, "c": 3.401, "beta": 97.61}, "sites": [["Mg", "2a", 0, 0, 0], ["Mg", "4i", 0.15, 0, 0.6496], ["In", "4i", 0.279, 0, 0.7792], ["In", "4i", 0.4028, 0, 0.9028], ["Ga", "2d", 0, 0.5, 0.5]], "relaxed_in": "r²SCAN", "starting_structure": "a calculated one from the Alexandria database"}, "ground_state": {"method": "r²SCAN", "program": "dft", "energy_above_hull_meV_per_atom": 82, "magnetic_order": "none"}, "notes_on_the_results": {"notes": ["By Löwdin's projections, Ga's p orbital along the axis of Vzz holds 1.17 electrons, and the two across it 0.71 each on average. These counts move charge from anions to cations, so they compare only between sites with like neighbours, and to about 0.03 electron. In our tests such counts followed large changes of a gradient, but not always those of about 10%.", "At Mg1, Mg2, In1 and In2, a coarser mesh of k-points may change the gradient by up to a quarter, or by 0.04 × 10²¹ V/m² where it is small.", "The remaining notes are on the crystal's structure and ground state.", "Another structure of this formula, one from Alexandria in space group C2/m, lies 32 meV per atom below the crystal."]}, "run_times": {"this_property": ["r²SCAN single point with electric field gradients, 2 runs (8 atoms): 12 s (1,040 k-points) and 16 s (2,340 k-points) on 16 vCPUs (AMD EPYC).", "r²SCAN single point (8 atoms, 504 k-points): 7 s on 16 vCPUs (AMD EPYC).", "Together these used 9.3 vCPU-minutes."]}}